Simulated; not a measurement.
{"formula": "Ag2PbAuBr8", "space_group": "P2/m", "property": "Mössbauer parameters", "of": {"nucleus": "197Au"}, "method": {"name": "r²SCAN+rVV10", "program": "dft", "known_error": "Those of linear gold(I) were 11 to 38% too small, and those of square-planar gold(III) up to 1.9 mm/s off, most of all where the measured one is near zero. These runs use the DFT code's usual PAW data, as the ground state did."}, "notes": ["The hyperfine field rests on the calculated magnetic order, leaves out its orbital and dipolar parts, which can be as large, and isn't given as a value. It has hardly been tested at this nucleus, and may be several times off.", "Spin–orbit coupling is left out, which can move the gradients at and beside Pb and Au. In our tests it moved some heavy elements' by next to nothing, and Bi's in Bi₂Se₃ by over half.", "The gradients are those of the magnetic state, whose order, uneven filling of the orbitals or slight distortion can give a site a gradient or an asymmetry that the structure's symmetry forbids.", "The remaining notes are on the crystal's structure and ground state.", "Without a U, r²SCAN+rVV10 can turn an insulating oxide or halide with moments into a metal.", "r²SCAN+rVV10 can give a metal moments that are too large, or that the real one lacks, and can choose the wrong order."], "caution": "The crystal's structure or ground state is in some doubt; see the notes after the results.", "values": {"sites": {"Au": {"isomer_shift_mm_per_s": null, "quadrupole_splitting_mm_per_s": -1.68, "Vzz_1e21_V_per_m2": -15.6, "asymmetry": 0.31, "Vzz_axis": "at 90° to its shortest bond (to Br)", "contact_hyperfine_field_T": null}}}, "structure": {"cell": {"a": 6.309, "b": 8.08, "c": 7.151, "beta": 89.95}, "sites": [["Ag", "2i", 0, 0.2596, 0], ["Pb", "1g", 0.5, 0, 0.5], ["Au", "1h", 0.5, 0.5, 0.5], ["Br", "2m", 0.2055, 0, 0.1622], ["Br", "2n", 0.2355, 0.5, 0.1415], ["Br", "4o", 0.2591, 0.2901, 0.6463]], "relaxed_in": "r²SCAN+rVV10", "starting_structure": "a calculated one from the Alexandria database"}, "ground_state": {"method": "r²SCAN+rVV10", "program": "dft", "energy_above_hull_meV_per_atom": 82, "magnetic_order": "ferromagnetic", "kind_of_order_is_decided_in_this_method": false}, "notes_on_the_results": {"notes": ["The parameters are for atoms at rest. Velocities are for the γ ray of 77.3 keV. The splitting has the sign of eQVzz, for the ground level's tabulated quadrupole moment Q of +547 mb (Stone, IAEA, INDC(NDS)-0833, 2021).", "At Au the isomer shift comes out as −1.05 mm/s.", "At Au the calculation gives a contact hyperfine field of −16.4 T, counted as positive along the crystal's net spin moment.", "By Löwdin's projections in the DFT code, Au's d orbitals hold 9.40 electrons, and dxy + dx²−y² − (dxz + dyz)/2 − dz² is −0.45, with z along the axis of Vzz. These counts move charge from anions to cations, so they compare only between sites with like neighbours, and to about 0.03 electron. A positive imbalance makes Vzz more positive, but uneven p orbitals, which aren't counted, often outweigh it.", "The isomer shift is against a source in Pt, from the density at the nucleus by a straight line that is fitted to the measured shifts of 12 sites. It misses those by nearly a fifth of their range, so the shift isn't given as a value.", "The remaining notes are on the crystal's structure and ground state.", "The crystal's strongest bonds, judged by their lengths, formed layers before its relaxation, and now form a three-dimensional network.", "The magnetic order is undecided, since the lowest states are too close to rank with confidence."]}, "run_times": {"this_property": ["r²SCAN+rVV10 single point with electric field gradients (12 atoms, 480 k-points, spin-polarised): 83 s on 16 vCPUs (Intel Xeon).", "r²SCAN+rVV10 single point with electric field gradients on a coarser k-mesh as a check (12 atoms, 240 k-points, spin-polarised): 74 s on 16 vCPUs (Intel Xeon).", "r²SCAN+rVV10 single point (12 atoms, 256 k-points, spin-polarised): 62 s on 16 vCPUs (Intel Xeon).", "Together these used 58 vCPU-minutes."]}}